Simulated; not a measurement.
{"material": "amorphous SiO₂/largely crystalline HfO₂ with an oxide layer of 75% Ra and 25% Dy", "family": "dipole layers between amorphous silica and largely crystalline hafnia", "design": {"dopant": "Ra", "codopant": "Dy", "share": 25}, "added_cations_1e14_per_cm2": {"Dy": 1.81, "Ra": 5.44}, "method": "Learned potentials made this structure. NEP89 quenched the two films, and PET-MAD relaxed them, and then, with every mass set to 25 u, melted the middle of the stack at 5000 K, held it at 3200 K for 4.5 ps, cooled it to 1400 K in 9 ps and then to 100 K, and relaxed it. r²SCAN in our DFT code at 500 eV (PAW, Γ point, dipole correction) then relaxed it for up to 12 steps, towards 0.12 eV/Å. Atoms tagged 0 stayed where the potentials put them, and those tagged 2 moved as one body. The undoped stacks' and crystalline oxides' values were calculated beforehand in our DFT code, with the same PAW files. A threshold shift is the vacuum step of a blank, which is the same stack with a layer of HfO₂, less this stack's. The learned potential is poor for open 4f shells, so it melted Y in place of Dy, and only the DFT relaxation tells the two apart. There Dy is trivalent, with its 4f electrons held in the core, so their levels are left out of the gap.", "check_against_measurements": "This method missed its check: for six elements, differences between mean shifts were 0.32 V off, where 0.25 was allowed and predicting no change gives 0.44. That supports a large change's direction, and not its size. The other quantities are unchecked. Measured with Dy alone, in other stacks: about −0.25 V from a 1 nm cap, of which an unknown share reached the interface (Van Elshocht et al., Journal of Vacuum Science and Technology B 27, 209, 2009). No measured shift was compared for Ra.", "limits": "There is no silicon channel, gate metal or fixed charge, and the layer was put at the interface by hand. The potentials have no explicit long-range electrostatics. PET-MAD's energies favour large dipoles more than r²SCAN's do, so it probably exaggerates differences between layers. The slab's free faces can set its gap. The melt's height is fixed by an assumed volume for each oxide, which the added thickness mostly repeats.", "note": "This is one small glass. Its step scatters from glass to glass by 0.6 to 1.2 V, depending on the layer, so only the mean of many is a prediction. A state's shares are as our DFT code divides it among the atoms, and another division would give other shares.", "caution": "Some of these results are doubtful; see the notes after them.", "zero_of_the_shifts": "The blank only adds HfO₂ to HfO₂, which should shift nothing, yet its vacuum step lies 0.26 ± 0.05 V from that of the stack with no layer, for an unknown cause. So the zero of these shifts is unsure by about that much, and those from the blank were mostly more negative than the measured ones.", "threshold_shift_of_all_cells_V": {"mean": -1.025, "standard_error": 0.08, "cells": 124, "mean_from_the_stack_with_no_layer": -0.768}, "r2SCAN": {"vacuum_step_hafnia_less_silica_eV": -0.902, "slab_gap_eV": 3.652, "highest_filled_state_shares": {"O": 0.94, "Si": 0.0, "Hf": 0.01, "Dy": 0.02, "Ra": 0.03}, "lowest_empty_state_shares": {"O": 0.5, "Si": 0.01, "Hf": 0.36, "Dy": 0.07, "Ra": 0.06}, "threshold_shift_V": -0.725, "largest_force_left_eV_per_angstrom": 0.111, "dopants": {"Dy": {"effective_coordination_number": 4.32, "oxygen_bond_angstrom": 2.182, "share_of_its_oxygens_on_Si": 0.56, "share_of_its_oxygens_on_Hf": 0.33}, "Ra": {"effective_coordination_number": 5.62, "oxygen_bond_angstrom": 2.788, "share_of_its_oxygens_on_Si": 0.41, "share_of_its_oxygens_on_Hf": 0.62}}, "Si_O_Si_bridges": 43, "oxygens_on_one_Si": 10, "O_O_bonds": 0}, "structure_from_the_learned_potentials": {"cell_angstrom": [10.5, 10.5, 30.0], "elements": "O O O Si O Si Si Si O O O O O O Si O Si Si O O O O O O Si O Si O O Si Si Si O Si O O O Si Si O O O O O O O O Si O O O Si O Si O O O O O O Si O Si O Si O Si O Si O Si O O O O O O O Hf O O O O O O Hf Hf Hf O Hf O Hf O O Hf O O O O O O O O O O Hf O O Hf O O O O Hf O Hf Hf O O O O Hf O Hf O O Hf O O O Hf Hf O O Hf Hf Hf Hf O Hf Hf O O Hf O Dy O O Ra O Ra O Ra O O Dy O Ra O Ra Ra", "tags": "10100011111111100111100011000101010111110011101110101110000000100111000011211211212212221111122212121121122211221111222221211221111121222221222111111111111111111", "positions_angstrom": [[5.918, 7.473, 11.503], [4.009, 0.845, 5.756], [1.974, 1.036, 12.452], [4.506, 9.771, 5.87], [3.148, 3.468, 6.223], [2.521, 4.906, 6.819], [3.26, 4.818, 9.773], [9.179, 2.947, 9.199], [8.661, 9.28, 15.971], [9.65, 5.039, 11.053], [4.021, 1.207, 15.6], [9.839, 9.037, 12.256], [1.776, 5.016, 10.482], [7.337, 10.437, 11.798], [7.148, 8.77, 15.544], [4.399, 2.02, 8.116], [7.486, 9.611, 6.062], [4.168, 1.88, 9.711], [6.733, 8.033, 16.948], [3.114, 0.681, 10.112], [0.621, 3.227, 12.284], [7.993, 0.663, 5.92], [10.472, 0.589, 6.305], [8.596, 8.468, 5.648], [5.833, 0.126, 11.154], [7.078, 5.594, 10.002], [9.773, 7.464, 6.203], [3.448, 8.718, 5.159], [9.188, 4.302, 8.333], [2.929, 0.002, 11.584], [3.411, 1.947, 6.818], [7.984, 4.681, 10.98], [0.634, 7.739, 5.314], [5.562, 0.788, 16.044], [2.069, 1.305, 7.476], [2.074, 9.13, 11.695], [0.865, 7.086, 12.866], [8.891, 10.079, 11.378], [0.495, 4.097, 10.865], [8.071, 3.159, 10.362], [2.666, 6.396, 6.111], [0.243, 10.16, 8.701], [8.818, 9.294, 9.938], [3.531, 3.28, 10.206], [6.634, 1.982, 16.061], [9.349, 5.873, 6.131], [5.773, 9.79, 9.796], [0.714, 8.177, 11.734], [0.453, 7.836, 10.174], [8.902, 1.745, 8.199], [5.505, 1.652, 10.629], [9.834, 4.478, 6.844], [4.414, 5.701, 10.462], [0.386, 1.57, 12.646], [0.2, 2.924, 9.792], [1.863, 9.152, 6.999], [10.144, 7.732, 7.78], [6.03, 9.548, 5.289], [9.42, 3.087, 6.039], [0.948, 4.583, 6.993], [9.185, 1.55, 6.599], [3.348, 5.159, 8.177], [5.784, 6.6, 10.191], [7.209, 9.273, 7.625], [2.166, 7.961, 5.885], [9.816, 0.938, 11.546], [10.119, 8.716, 9.092], [7.446, 4.843, 12.483], [1.078, 0.036, 7.361], [4.611, 9.432, 7.468], [5.838, 8.989, 8.423], [5.655, 7.423, 8.811], [1.183, 3.91, 18.493], [9.873, 6.838, 16.222], [1.727, 4.296, 24.788], [5.414, 4.398, 21.233], [10.364, 6.742, 18.759], [4.166, 0.787, 24.838], [0.215, 5.104, 17.021], [4.095, 3.174, 18.181], [1.762, 2.55, 22.832], [0.342, 4.429, 21.224], [1.726, 0.796, 24.785], [6.979, 7.791, 24.789], [0.599, 0.79, 21.236], [5.604, 4.29, 23.315], [0.356, 4.293, 23.313], [8.272, 6.039, 24.413], [2.975, 4.023, 20.483], [9.812, 6.142, 20.63], [9.671, 2.437, 19.571], [3.805, 5.921, 21.043], [4.783, 5.715, 19.203], [4.169, 4.289, 24.839], [5.604, 0.788, 23.316], [9.417, 0.792, 24.841], [8.227, 7.418, 20.787], [1.764, 9.541, 22.831], [1.127, 4.379, 15.478], [9.42, 4.291, 24.838], [6.143, 10.005, 15.18], [7.56, 6.214, 18.574], [9.735, 2.544, 23.023], [8.259, 4.636, 20.747], [8.309, 0.515, 20.941], [8.27, 9.539, 24.414], [9.74, 9.544, 23.025], [4.487, 2.539, 23.025], [9.683, 9.571, 20.59], [2.364, 6.518, 19.868], [7.014, 6.042, 22.83], [9.738, 6.042, 23.019], [0.903, 9.594, 19.504], [8.086, 2.499, 20.807], [5.318, 7.361, 21.168], [2.997, 4.894, 18.476], [8.269, 2.541, 24.416], [4.489, 9.538, 23.023], [7.015, 9.536, 22.832], [6.979, 4.293, 24.786], [1.728, 7.79, 24.782], [4.53, 2.652, 20.142], [1.765, 6.038, 22.826], [1.794, 7.992, 18.531], [8.838, 9.276, 18.797], [4.489, 6.039, 23.023], [0.353, 0.795, 23.315], [4.421, 0.808, 21.07], [2.526, 1.496, 19.561], [2.02, 9.273, 16.985], [2.5, 10.345, 20.801], [0.984, 2.797, 20.264], [9.42, 7.789, 24.835], [9.034, 4.141, 16.67], [0.356, 7.79, 23.31], [5.607, 7.788, 23.316], [3.02, 6.038, 24.411], [3.019, 2.54, 24.414], [4.169, 7.788, 24.839], [6.786, 5.986, 20.406], [3.02, 9.538, 24.413], [7.012, 2.539, 22.833], [6.976, 0.79, 24.786], [8.639, 7.661, 17.631], [4.494, 10.307, 12.106], [5.996, 6.322, 13.303], [7.236, 7.623, 14.411], [3.334, 9.162, 19.428], [3.177, 3.346, 14.136], [5.236, 0.241, 17.577], [9.715, 5.288, 13.898], [4.948, 5.06, 14.623], [9.113, 1.535, 16.851], [6.487, 2.376, 19.696], [10.478, 1.335, 14.159], [3.138, 0.537, 17.56], [2.177, 6.289, 17.298], [0.558, 9.017, 14.865], [0.22, 7.839, 21.275], [6.152, 9.53, 19.674], [6.284, 4.539, 16.801]]}, "structure_after_r2SCAN": {"cell_angstrom": [10.5, 10.5, 30.0], "elements": "O O O Si O Si Si Si O O O O O O Si O Si Si O O O O O O Si O Si O O Si Si Si O Si O O O Si Si O O O O O O O O Si O O O Si O Si O O O O O O Si O Si O Si O Si O Si O Si O O O O O O O Hf O O O O O O Hf Hf Hf O Hf O Hf O O Hf O O O O O O O O O O Hf O O Hf O O O O Hf O Hf Hf O O O O Hf O Hf O O Hf O O O Hf Hf O O Hf Hf Hf Hf O Hf Hf O O Hf O Dy O O Ra O Ra O Ra O O Dy O Ra O Ra Ra", "tags": "10100011111111100111100011000101010111110011101110101110000000100111000011211211212212221111122212121121122211221111222221211221111121222221222111111111111111111", "positions_angstrom": [[5.924, 7.496, 11.54], [4.009, 0.845, 5.756], [2.154, 1.089, 12.476], [4.506, 9.771, 5.87], [3.148, 3.468, 6.223], [2.521, 4.906, 6.819], [3.319, 4.82, 9.772], [9.191, 2.956, 9.215], [9.244, 9.512, 16.078], [9.767, 5.088, 11.052], [4.646, 1.475, 15.75], [10.0, 9.059, 12.288], [1.834, 5.014, 10.437], [7.454, 10.477, 11.793], [7.749, 8.984, 15.617], [4.399, 2.02, 8.116], [7.486, 9.611, 6.062], [4.246, 1.891, 9.715], [7.396, 8.115, 16.97], [3.21, 0.684, 10.104], [0.754, 3.27, 12.274], [7.993, 0.663, 5.92], [10.472, 0.589, 6.305], [8.596, 8.468, 5.648], [5.952, 0.14, 11.142], [7.167, 5.663, 10.063], [9.773, 7.464, 6.203], [3.448, 8.718, 5.159], [9.188, 4.302, 8.333], [3.048, 0.038, 11.59], [3.411, 1.947, 6.818], [8.112, 4.766, 11.037], [0.634, 7.739, 5.314], [6.188, 1.056, 16.177], [2.069, 1.305, 7.476], [2.193, 9.176, 11.687], [1.083, 7.103, 12.837], [9.034, 10.103, 11.44], [0.564, 4.101, 10.856], [8.132, 3.228, 10.414], [2.666, 6.396, 6.111], [0.243, 10.16, 8.701], [8.899, 9.29, 10.006], [3.625, 3.291, 10.208], [7.275, 2.23, 16.14], [9.349, 5.873, 6.131], [5.844, 9.789, 9.793], [0.846, 8.201, 11.734], [0.566, 7.86, 10.166], [8.902, 1.745, 8.199], [5.619, 1.656, 10.574], [9.834, 4.478, 6.844], [4.475, 5.702, 10.432], [0.579, 1.638, 12.688], [0.223, 2.934, 9.779], [1.863, 9.152, 6.999], [10.144, 7.732, 7.78], [6.03, 9.548, 5.289], [9.42, 3.087, 6.039], [0.948, 4.583, 6.993], [9.185, 1.55, 6.599], [3.348, 5.159, 8.177], [5.828, 6.62, 10.225], [7.209, 9.273, 7.625], [2.166, 7.961, 5.885], [9.955, 0.97, 11.643], [10.163, 8.704, 9.119], [7.662, 4.994, 12.556], [1.078, 0.036, 7.361], [4.611, 9.432, 7.468], [5.838, 8.989, 8.423], [5.655, 7.423, 8.811], [1.936, 4.315, 18.634], [10.539, 7.105, 16.363], [2.496, 4.677, 25.011], [6.146, 4.783, 21.457], [11.054, 7.174, 18.957], [4.935, 1.168, 25.06], [0.93, 5.389, 17.086], [4.871, 3.625, 18.4], [2.531, 2.93, 23.054], [1.097, 4.806, 21.426], [2.495, 1.177, 25.007], [7.748, 8.171, 25.011], [1.42, 1.298, 21.465], [6.372, 4.671, 23.537], [1.124, 4.674, 23.535], [9.041, 6.42, 24.635], [3.71, 4.406, 20.681], [10.56, 6.482, 20.814], [10.39, 2.857, 19.748], [4.54, 6.3, 21.257], [5.544, 6.109, 19.449], [4.938, 4.67, 25.061], [6.372, 1.169, 23.538], [10.185, 1.173, 25.063], [8.991, 7.874, 21.007], [2.533, 9.922, 23.053], [1.777, 4.691, 15.522], [10.188, 4.672, 25.061], [6.723, 10.226, 15.342], [8.327, 6.563, 18.837], [10.504, 2.925, 23.245], [8.975, 5.021, 21.018], [9.096, 0.864, 21.163], [9.039, 9.92, 24.636], [10.509, 9.925, 23.247], [5.256, 2.92, 23.248], [10.204, 9.725, 20.756], [3.131, 6.916, 20.039], [7.782, 6.422, 23.052], [10.507, 6.422, 23.242], [1.509, 9.882, 19.828], [8.856, 2.849, 21.015], [6.067, 7.755, 21.406], [3.727, 5.32, 18.665], [9.038, 2.922, 24.638], [5.257, 9.919, 23.245], [7.784, 9.916, 23.054], [7.747, 4.674, 25.008], [2.497, 8.171, 25.005], [5.258, 3.04, 20.313], [2.533, 6.418, 23.049], [2.41, 8.359, 18.684], [9.426, 9.606, 18.923], [5.258, 6.42, 23.245], [1.121, 1.175, 23.538], [5.048, 1.208, 21.247], [3.196, 1.862, 19.623], [2.438, 9.639, 17.143], [3.126, 10.753, 20.919], [1.714, 3.187, 20.395], [10.189, 8.17, 25.058], [9.769, 4.399, 16.801], [1.124, 8.171, 23.533], [6.376, 8.169, 23.538], [3.788, 6.419, 24.633], [3.787, 2.921, 24.636], [4.937, 8.169, 25.062], [7.511, 6.374, 20.623], [3.789, 9.918, 24.635], [7.781, 2.92, 23.055], [7.744, 1.17, 25.008], [9.298, 7.984, 17.73], [4.617, 10.344, 12.103], [6.439, 6.617, 13.437], [7.804, 7.945, 14.38], [3.955, 9.617, 19.448], [3.76, 3.591, 14.226], [5.894, 0.533, 17.719], [10.054, 5.324, 14.033], [5.482, 5.366, 14.798], [9.728, 1.711, 16.848], [7.223, 2.717, 19.967], [10.743, 1.45, 14.221], [3.773, 0.766, 17.699], [2.866, 6.667, 17.473], [1.13, 9.129, 14.861], [0.963, 8.128, 21.515], [6.779, 9.956, 19.882], [7.017, 4.84, 16.983]]}, "notes_on_the_results": {"known_limit": "Where our DFT code holds a lanthanide's 4f shell in the core, it uses pslibrary's PAW files with an added f projector. That projector was set by agreement with VASP, so a repeat in VASP isn't wholly independent. "}, "run_times": ["melt and quench of 2 cells with the learned potential PET-MAD, 64 runs (161 atoms): 2,037 to 5,938 s each on 4 vCPUs (AMD EPYC, Intel Xeon).", "r²SCAN relaxation in our DFT code, 127 runs (161 atoms): 320 to 2,757 s each on 16 vCPUs (AMD EPYC, Intel Xeon).", "HSE06 single point in our DFT code, 4 runs (161 atoms): 553 to 1,303 s each on 16 vCPUs (AMD EPYC, Intel Xeon)."]}